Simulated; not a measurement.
{"formula": "PdNb3S6", "space_group": "P6_322", "property": "magnetic ground state among collinear orders", "method": {"name": "r²SCAN", "program": "dft", "known_error": "On metals with no moment on V to Ni or in an f shell in our tests, it told rightly whether a magnet has a net moment or is an antiferromagnet in 4 of 7, gave moments to 7 of 18 that have no magnetic order, and made weak magnets' moments several times too large. Its competing phases and elements may have used any of our builds. Put on one zero, their energies agreed within 0.13 meV per atom in nine of ten, but about one magnetic run in fifty ended in another state."}, "notes": ["The moments are spins alone, and a site's is that within a sphere whose radius is about 0.4 of its atom's shortest bond.", "A label such as Nb1 counts that element's sites, in the structure's order."], "caution": "Some of these results are doubtful; see the notes after them.", "values": {"magnetic_order": "antiferromagnetic", "kind_of_order_is_decided_in_this_method": false, "net_moment_μB_per_formula_unit": 0.0, "site_moments_μB": {"Pd": [0.14, -0.14], "Nb1": [0.05, -0.05, 0.0], "Nb2": [0.05, -0.05, 0.0]}, "list_of_orders": [{"order": "the ground state's order (spins opposed in half of the Pd–Pd pairs at 7.03 Å)", "energy_meV_per_magnetic_atom": -1.7}, {"order": "parallel spins", "energy_meV_per_magnetic_atom": 0}, {"order": "spins opposed in all of the Pd–Pd pairs at 7.03 Å", "energy_meV_per_magnetic_atom": 3.8}, {"order": "no moments", "energy_meV_per_magnetic_atom": 4.8}]}, "structure": {"cell": {"a": 5.83, "c": 12.343}, "sites": [["Pd", "2c", "1/3", "2/3", 0.25], ["Nb", "2a", 0, 0, 0], ["Nb", "4f", "1/3", "2/3", 0.5023], ["S", "12i", 0.0047, 0.3331, 0.6255]], "relaxed_in": "r²SCAN", "starting_structure": "a calculated one from the Open Quantum Materials Database"}, "ground_state": {"method": "r²SCAN", "program": "dft", "energy_above_hull_meV_per_atom": 5}, "notes_on_the_results": {"notes": ["By their coarse meshes of k-points, the list's energies can be several meV off.", "The magnetic order is undecided, since the lowest states are too close to rank with confidence. The values are for one of them. Spins are parallel out to 5.83 Å, and opposed in half of the Pd–Pd pairs at 7.03 Å and in half at 9.13 Å. The spins form (001) layers 6.2 Å apart, two up and two down. Only some starts reach its moments, and DFT often gives such a metal moments that the real one lacks, so this one's may not be real.", "This is the lowest state found from seven collinear starts. The list's distances and energies, per Pd, are from rougher runs with fewer k-points, on the structure relaxed from parallel spins. With the full k-points, and relaxed only where that promised a gain, this state lies 0.9 meV per Pd below the state without moments. Relaxing this order promised next to no gain, so its structure is the one to which the parallel start relaxed."]}}